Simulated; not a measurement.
{"formula": "K3La3ZrSe8", "space_group": "R-3m", "property": "effective masses", "method": {"name": "r²SCAN+rVV10 without spin–orbit coupling or phonons, as the bare bands' conductivity masses, averaged over each edge's carriers at 300 K", "program": "The DFT code and BoltzTraP2 26.3.1", "known_error": "In our tests against HSE06 with spin–orbit coupling, r²SCAN's mean masses were 8% off for the electrons of 12 semiconductors and 13% off for the holes of nine, which were mostly too light."}, "notes": ["A carrier's mass is the harmonic mean over directions.", "The distance to the next band is the least at one k-point, among the states within 0.1 eV of the edge.", "Spin–orbit coupling splits a degenerate valence top, and can make the holes' density-of-states mass lighter.", "The remaining notes are on the crystal's structure and ground state.", "The gap in r²SCAN+rVV10 is typically 20 to 30% too narrow, by our tests."], "structure": {"cell": {"a": 8.589, "c": 22.922}, "sites": [["K", "9d", 0.5, 0, 0.5], ["La", "9e", 0.5, 0, 0], ["Zr", "3a", 0, 0, 0], ["Se", "6c", 0, 0, 0.2607], ["Se", "18h", 0.1525, 0.8475, 0.0672]], "relaxed_in": "r²SCAN+rVV10", "starting_structure": "a calculated one from the Alexandria database"}, "values": {"electron_mass_mₑ": 0.82, "electron_masses_by_direction_mₑ": {"in the ab plane": 0.62, "along c": 2.4}, "electron_density_of_states_mass_mₑ": 0.88, "effective_density_of_conduction_states_at_300_K_per_cm3": 2.1e+19, "conduction_bottom_at": "Γ", "distance_to_the_next_conduction_band_eV": 0.23, "hole_mass_mₑ": 1.1, "hole_masses_by_direction_mₑ": {"in the ab plane": 0.79, "along c": 5.9}, "hole_density_of_states_mass_mₑ": 2.2, "effective_density_of_valence_states_at_300_K_per_cm3": 8.2e+19, "valence_top_at": "Γ", "distance_to_the_next_valence_band_eV": 0.0}, "ground_state": {"method": "r²SCAN+rVV10", "program": "dft", "energy_above_hull_meV_per_atom": 31, "magnetic_order": "none"}, "notes_on_the_results": {"notes": ["Two bands meet at the valence top, to within 5 meV."]}, "run_times": {"this_property": ["r²SCAN+rVV10 single point with band energies, 6 runs (15 atoms, 25 k-points): from 11 s (bands at 19 k-points) to 77 s (bands at 320 k-points) on 16 vCPUs (Intel Xeon), summing to 4.3 min.", "BoltzTraP2, band interpolation and Boltzmann transport (15 atoms, 9 bands, 454 irreducible k-points): 14 s on 4 vCPUs (AMD EPYC).", "Together these used 70 vCPU-minutes."]}}